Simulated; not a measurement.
{"material": "amorphous Hf₅₂Al₄₈ oxide", "nominal_atomic_percent": {"Al": 17.39, "Hf": 18.84, "O": 63.77}, "how_its_cells_were_made": "The learned potential PET-MAD-S 1.6 cooled 6 melts of about 101 atoms (starting temperature 4100 to 4400 K) at 90 to 97 K/ps, with its pressure corrected to DFT's, to 45% of their starting temperature, and then to 300 K in a few ps. VASP, in r²SCAN+rVV10 without spin, then relaxed each glass's atoms and volume at 0 K. Springs kept the hot anions from pairing. So fast a quench leaves more disorder than a real glass has, and the composition may really crystallise or unmix.", "cells": 6, "density": {"method": "The volume that VASP's r²SCAN+rVV10 gave after the learned potential's quench.", "known_error": "It was 4% from the measured density (root mean square) in 45 oxide glasses and dense films.", "g_per_cm3": 7.0}, "thermal_conductivity": {"method": "Calculated by the harmonic theory of Allen and Feldman, in r²SCAN+rVV10 without spin, by our plane-wave PAW DFT code. That relaxed each cell's atoms again at its volume, to 0.003 eV/Å, and found its force constants by perturbation theory, at 500 eV and Γ. They were interpolated to 4×4×4 wavevectors, with the long-ranged forces of the Born charges. A mode's diffusivity sums its couplings to the others by the heat flux, and we gave that sum's delta function a Gaussian's standard deviation of 1.3 meV, which is four spacings of the lower half of the modes. The modes have Bose–Einstein statistics, and the structure is frozen at every temperature. Anharmonicity, the long free paths of sound waves, any electrons' heat and a film's interfaces are left out.", "known_error": "It usually reads low, and it failed its check on films. For about 55 bulk oxide glasses at room temperature, it gave a median 0.8 of the measured value, and 0.65 to 1.1 for eight in ten. About a quarter of those were measured as diffusivities, which we multiplied by our own heat capacities. For 19 oxide and nitride films the median was 0.8 too, but that range was 0.5 to 1.6, and it predicted the changes between one laboratory's films no better than assuming none. In–Zn and In–Ga–Zn oxides read 0.45 to 0.75, and no oxide of Hf or Zr could be checked. Other temperatures are nearly unchecked, and the cold values can be much lower still, as Si₃N₄'s was at 100 K.", "numerical_tests": "In tests on three to fourteen oxide cells each, other k-points, a higher cutoff or HSE06 moved the value at 300 K by under 2%. Twice the atoms moved Al₂O₃'s by 2%, and SiO₂'s by −1 ± 8%. VASP's force constants, with our own sum, agreed within 3% in two cells.", "at_300_k_w_per_m_k": 0.906, "its_standard_error_over_the_cells": 0.03, "by_cell_at_300_k_w_per_m_k": {"1": 0.933, "2": 0.8, "3": 0.84, "4": 0.987, "5": 0.902, "6": 0.974}, "thermal_diffusivity_at_300_k_mm2_per_s": 0.355, "by_temperature_w_per_m_k": {"100 K": 0.378, "150 K": 0.561, "200 K": 0.71, "250 K": 0.822, "300 K": 0.906, "400 K": 1.01, "500 K": 1.08, "600 K": 1.11}}, "minimum_thermal_conductivity": {"method": "Cahill and Pohl's formula, for comparison, with the speeds of sound from Voigt's averages of VASP's r²SCAN+rVV10 elastic constants. For those a learned potential proposed how the ions follow a strain.", "known_error": "For about 75 oxides and nitrides, the value at 300 K was a median 1.0 times the measured one, and 0.7 to 1.6 for eight in ten. Such cells' Young's moduli average about a fifth under the measured ones, so the speeds are probably a tenth low.", "longitudinal_and_transverse_speeds_km_per_s": [5.63, 2.93], "at_300_k_w_per_m_k": 1.1, "at_high_temperature_w_per_m_k": 1.3}, "thermodynamics": {"method": "Our harmonic sums over the same r²SCAN+rVV10 modes of our DFT code, at constant volume.", "known_error": "They weren't checked against measurements. They leave out anharmonicity, expansion, the glass transition and the configurational entropy.", "heat_capacity_j_per_g_k": {"100 K": 0.132, "150 K": 0.209, "200 K": 0.274, "250 K": 0.325, "300 K": 0.364, "400 K": 0.416, "500 K": 0.446, "600 K": 0.465}, "vibrational_entropy_at_300_k_j_per_k_and_mole_of_atoms": 17.1, "zero_point_energy_mev_per_atom": 77.9}, "vibrations": {"method": "Our sums over the same harmonic r²SCAN+rVV10 modes and Allen–Feldman diffusivities of our DFT code, with the cells pooled. A participation ratio is 1 where all atoms share a mode's energy equally.", "known_error": "They weren't checked against measurements. In four cells of various glasses, VASP's wavenumbers agreed within about 5 cm⁻¹ (root mean square). So small a cell describes the lowest band poorly, and overstates a localised mode's participation ratio.", "columns": ["per cent of the modes", "their mean diffusivity in mm²/s", "per cent of the conductivity at 300 K", "their mean participation ratio at Γ", "per cent of the infrared intensity at Γ, by the Born charges of every cell"], "by_wavenumber_per_cm": {"0 to 50": [1.1, 1.067, 4.5, 0.11, 0.1], "50 to 100": [5.8, 0.503, 11.5, 0.18, 0.6], "100 to 150": [7.9, 0.368, 11.2, 0.21, 1.2], "150 to 200": [7.1, 0.336, 8.9, 0.31, 2.7], "200 to 250": [7.0, 0.316, 8.0, 0.42, 5.0], "250 to 300": [7.1, 0.345, 8.4, 0.42, 7.9], "300 to 350": [7.2, 0.354, 8.3, 0.42, 7.5], "350 to 400": [6.9, 0.355, 7.6, 0.41, 7.7], "400 to 450": [6.9, 0.352, 6.9, 0.4, 10.1], "450 to 500": [6.7, 0.343, 6.1, 0.38, 9.4], "500 to 550": [6.4, 0.325, 5.0, 0.37, 10.5], "550 to 600": [5.9, 0.305, 4.0, 0.34, 8.8], "600 to 650": [4.9, 0.29, 2.8, 0.31, 8.2], "650 to 700": [4.5, 0.281, 2.2, 0.31, 4.6], "700 to 750": [4.2, 0.27, 1.8, 0.28, 5.2], "750 to 800": [3.6, 0.266, 1.4, 0.24, 3.5], "800 to 850": [3.1, 0.216, 0.8, 0.17, 2.8], "850 to 900": [2.4, 0.165, 0.4, 0.11, 2.4], "900 to 950": [1.0, 0.126, 0.1, 0.06, 1.1], "950 to 1000": [0.3, 0.096, 0.0, 0.02, 0.6]}}, "dielectric_response": {"method": "Perturbation theory in r²SCAN+rVV10 by our DFT code, on a shifted 2×2×2 mesh, with the ions' part from the harmonic modes at Γ. One soft mode can dominate that part in a cell, so these are medians over every cell.", "known_error": "These weren't themselves checked against measurements. In 356 oxide cells both constants were a median 2% above those of a method in VASP, whose static constant erred by about 25% against measured oxides. That one was 1.6 to 1.8 times too high for five of nine films with much La or Zr, and only 0.4 to 0.6 of the four highest measured constants, those of Nb₂O₅, SrTa₂O₆, LaLuO₃ and a bismuth borate.", "electronic_dielectric_constant": 3.76, "static_dielectric_constant": 14.4, "mean_born_charges_e": {"Al": 2.94, "Hf": 4.82, "O": -2.22}}, "run_times": ["r²SCAN+rVV10 relaxation, perturbation theory with a field and Allen–Feldman sums in our DFT code, 6 runs (97 to 102 atoms): 557 to 692 s each on 16 vCPUs (AMD EPYC)."]}